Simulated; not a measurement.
{"formula": "Nb2VB2", "space_group": "P4/mbm", "property": "orbital make-up of the electronic states", "method": {"name": "r²SCAN, with Löwdin's projections of the states", "program": "our DFT code", "known_error": "In our tests on 61 crystals, our DFT code and VASP agreed within 0.05 eV on a centre and 1 point on a share nine times in ten, but another choice of orbitals often changes a share by 10 to 60% of itself, and typically moves a centre by 0.1 eV, or by 0.3 for an early metal's d and 0.7 for a metal's p."}, "notes": ["Our DFT code projects the states on free atoms' orbitals, made orthogonal by Löwdin's method, and our own script averages over energy, so counts and shares are approximate.", "A shell's centre is the mean energy of the middle 80% of its filled states, over all its element's atoms, and its marks are the means around their 10% and 90% points. Its count includes its share of the bonds, so a formally empty shell has one too.", "Energies are from the Fermi level, and states are counted down to −17 eV. A shell may have gaps between its marks, so its centre is a mean and needn't be a level. Weight in a distant band can pull a mark far out, and the centre too.", "Densities of states are of both spins, and are converged to about 5%, except beside narrow peaks and in dips. Those at the Fermi level are averaged over about 0.1 eV, so beside a steep edge they take in its tail.", "The rest of the states lies in shells that aren't named, such as most elements' outer s, or in no orbital, as between the atoms. Most metals' empty p shells aren't projected on, so their neighbours' counts and shares take in part of that weight."], "values": {"filled_shells": {"Nb 4d": {"electrons_per_atom": 4.1, "centre_eV": -2.65, "lower_mark_eV": -6.3, "upper_mark_eV": -0.8}, "V 3d": {"electrons_per_atom": 3.8, "centre_eV": -1.54, "lower_mark_eV": -3.9, "upper_mark_eV": -0.4}, "B 2p": {"electrons_per_atom": 2.5, "centre_eV": -3.33, "lower_mark_eV": -6.5, "upper_mark_eV": -1.5}}, "states_at_the_fermi_level_per_eV_per_atom": 0.32, "mean_states_per_eV_per_atom_in_ranges_from_the_fermi_level": {"−1.5 to 0 eV": 0.67, "−0.3 to 0 eV": 0.35, "0 to 0.3 eV": 0.28, "0 to 1.5 eV": 0.35}, "shares_at_the_fermi_level_percent": {"V 3d": 46, "Nb 4d": 36, "B 2p": 10, "the rest": 8}, "states_at_the_fermi_level_per_eV_per_atom_of_its_element": {"Nb 4d": 0.29, "V 3d": 0.74, "B 2p": 0.076}}, "structure": {"cell": {"a": 6.014, "c": 3.25}, "sites": [["Nb", "4g", 0.1807, 0.6807, 0], ["V", "2b", 0, 0, 0.5], ["B", "4h", 0.3916, 0.8916, 0.5]], "relaxed_in": "r²SCAN", "starting_structure": "a calculated one from the Open Quantum Materials Database"}, "ground_state": {"method": "r²SCAN", "program": "our DFT code", "energy_above_hull_meV_per_atom": 0, "magnetic_order": "none"}, "notes_on_the_results": {"notes": ["Within 1.5 eV of the Fermi level the density of states, per eV and atom and averaged over about 0.1 eV, is highest (0.88) at −0.65 eV. Within 1.5 eV of the Fermi level it is lowest (0.27) at +0.20 eV."]}, "run_times": {"this_property": ["Our DFT code, r²SCAN single point with density of states (10 atoms, 396 k-points, 2,420-point k-mesh for the density of states): 11 s on 16 vCPUs (AMD EPYC)."]}}